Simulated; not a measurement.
{"formula": "Ni3Cu2Zn2", "space_group": "C2/m", "property": "relaxed structure and formation energy", "method": {"name": "r²SCAN", "program": "dft", "known_error": "On magnetic metals in our tests, it missed measured formation enthalpies by 0.08 eV per atom and volumes by 2% on average. Its competing phases and elements may have used any of our builds. Put on one zero, their energies agreed within 0.13 meV per atom in nine of ten, but about one magnetic run in fifty ended in another state."}, "notes": ["A learned potential took the relaxation's first steps, and DFT finished it. No distortion of lower symmetry was looked for, except any that an order of spins or orbitals brings, so the crystal may be unstable against one.", "The hull is built from a list of measured and predicted phases of these elements, in the same method. Most of those were relaxed by a learned potential and then loosely by DFT, which in a few left the potential's cell as it was.", "In our tests the cohesive energies of 22 transition metals missed by 0.4 eV per atom on average, and a compound carries its elements' errors in proportion.", "The states at the Fermi level are averaged over about 0.1 eV.", "A label such as Ni1 counts that element's sites, in the structure's order.", "The formation energy is relative to ferromagnetic fcc Ni, fcc Cu and hcp Zn.", "Our list of phases has no other structure of this formula, so none was compared."], "caution": "Some of these results are doubtful; see the notes after them.", "structure": {"cell": {"a": 7.905, "b": 3.598, "c": 5.68, "beta": 98.24}, "sites": [["Ni", "2a", 0, 0, 0], ["Ni", "4i", 0.2831, 0, 0.8601], ["Cu", "4i", 0.1441, 0, 0.4259], ["Zn", "4i", 0.4277, 0, 0.2736]], "relaxed_in": "r²SCAN", "before_relaxation": {"source": "a calculated one from the Alexandria database", "space_group": "C2/m", "cell": {"a": 8.065, "b": 3.635, "c": 5.737, "beta": 97.85}, "sites": [["Ni", "2a", 0, 0, 0], ["Ni", "4i", 0.283, 0, 0.8582], ["Cu", "4i", 0.1439, 0, 0.4258], ["Zn", "4i", 0.4273, 0, 0.2721]]}}, "values": {"formation_energy_eV_per_atom": -0.092, "energy_above_hull_meV_per_atom": 53, "cohesive_energy_eV_per_atom": 3.62, "band_gap_eV": 0.0, "states_at_fermi_level_per_eV_per_atom": 0.59, "unenhanced_sommerfeld_coefficient_mJ_per_K2_per_mol_of_atoms": 1.39, "density_g_per_cm3": 9.02, "volume_Å3_per_atom": 11.42, "magnetic_order": "ferromagnetic", "kind_of_order_is_decided_in_this_method": false, "net_moment_μB_per_formula_unit": 0.78, "dimensions_of_bonding": 3, "is_polar": false, "nearest_neighbours_Å": {"Ni–Zn": 2.46, "Ni–Ni": 2.48, "Cu–Zn": 2.52}, "neighbours": {"Ni1": "6 Ni (2 at 2.48 and 4 at 2.53 Å), 4 Zn at 2.50 Å and 2 Cu at 2.52 Å [cuboctahedron]", "Ni2": "4 Zn (1 at 2.46, 2 at 2.50 and 1 at 2.51 Å), 5 Ni (1 at 2.48, 2 at 2.50 and 2 at 2.53 Å) and 3 Cu (2 at 2.54 and 1 at 2.55 Å) [cuboctahedron]", "Cu": "5 Zn (1 at 2.52, 2 at 2.55 and 2 at 2.60 Å), 3 Cu (2 at 2.52 and 1 at 2.54 Å) and 4 Ni (1 at 2.52, 2 at 2.54 and 1 at 2.55 Å) [cuboctahedron]", "Zn": "6 Ni (1 at 2.46, 4 at 2.50 and 1 at 2.51 Å), 5 Cu (1 at 2.52, 2 at 2.55 and 2 at 2.60 Å) and 1 Zn at 2.66 Å [cuboctahedron]"}, "lowest_mixture_of_other_formulas": [{"formula": "NiZn", "space_group": "P4/mmm", "share_of_atoms": 0.571, "formation_energy_eV_per_atom": -0.254, "structure_is_from": "the Materials Project"}, {"formula": "Cu", "share_of_atoms": 0.286}, {"formula": "Ni", "share_of_atoms": 0.143}], "energy_above_that_mixture_meV_per_atom": 53}, "notes_on_the_results": {"notes": ["The magnetic order is undecided, since the lowest states are too close to rank with confidence. DFT often gives a metal weak moments that the real one lacks, so this one's may not be real."]}, "run_times": {"relaxation_and_ground_state": ["The learned potential PET-OMat, first guess at the structure, which DFT may not use (7 atoms): 8 s on 4 vCPUs (Intel Xeon).", "r²SCAN single point, 9 runs (7 atoms): from 12 s (108 k-points, spin-polarised) to 31 s (400 k-points, spin-polarised, light settings) on 4 vCPUs (AMD EPYC), summing to 3.0 min.", "r²SCAN single point, 10 runs (spin-polarised): from 18 s (14 atoms, 200 k-points, light settings) to 50 s (14 atoms, 240 k-points, light settings) on 16 vCPUs (AMD EPYC), summing to 4.5 min.", "r²SCAN relaxation, 5 runs (spin-polarised, 5 steps): from 18 s (7 atoms, 480 k-points) to 59 s (14 atoms, 720 k-points) on 16 vCPUs (AMD EPYC), summing to 3.0 min.", "r²SCAN single point, 3 runs (14 atoms, spin-polarised, light settings): from 61 s to 4.9 min (both of those: 240 k-points) on 16 vCPUs (AMD EPYC), summing to 7.0 min.", "r²SCAN single point with band energies, 2 runs (7 atoms, 1,440 k-points, bands at 399 k-points, spin-polarised): 35 to 38 s each on 16 vCPUs (AMD EPYC).", "Together these used 4.4 vCPU-hours."]}}